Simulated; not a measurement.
{"formula": "Hf4TiZn3", "space_group": "P4/mmm", "property": "orbital make-up of the electronic states", "method": {"name": "r²SCAN, with Löwdin's projections of the states", "program": "our DFT code", "known_error": "In our tests on 61 crystals, our DFT code and VASP agreed within 0.05 eV on a centre and 1 point on a share nine times in ten, but another choice of orbitals often changes a share by 10 to 60% of itself, and typically moves a centre by 0.1 eV, or by 0.3 for an early metal's d and 0.7 for a metal's p."}, "notes": ["Our DFT code projects the states on free atoms' orbitals, made orthogonal by Löwdin's method, and our own script averages over energy, so counts and shares are approximate.", "A shell's centre is the mean energy of the middle 80% of its filled states, over all its element's atoms, and its marks are the means around their 10% and 90% points. Its count includes its share of the bonds, so a formally empty shell has one too.", "In our tests against measurement (in arXiv:1505.05245 and arXiv:2007.11150), r²SCAN put the d states of Zn and Cd 1.6 to 3.2 eV too high.", "Energies are from the Fermi level, and states are counted down to −17 eV. A shell may have gaps between its marks, so its centre is a mean and needn't be a level. Weight in a distant band can pull a mark far out, and the centre too.", "Densities of states are of both spins, and are converged to about 5%, except beside narrow peaks and in dips. Those at the Fermi level are averaged over about 0.1 eV, so beside a steep edge they take in its tail.", "The rest of the states lies in shells that aren't named, such as most elements' outer s, or in no orbital, as between the atoms. Most metals' empty p shells aren't projected on, so their neighbours' counts and shares take in part of that weight.", "These states are calculated without spin–orbit coupling, which would split Hf 5d.", "The remaining notes are on the crystal's structure and ground state.", "r²SCAN can give a metal moments that are too large, or that the real one lacks, and can choose the wrong order."], "structure": {"cell": {"a": 3.293, "c": 13.536}, "sites": [["Hf", "2g", 0, 0, 0.1325], ["Hf", "2g", 0, 0, 0.3786], ["Ti", "1c", 0.5, 0.5, 0], ["Zn", "1d", 0.5, 0.5, 0.5], ["Zn", "2h", 0.5, 0.5, 0.2562]], "relaxed_in": "r²SCAN", "starting_structure": "a calculated one from the Alexandria database"}, "values": {"filled_shells": {"Hf 5d": {"electrons_per_atom": 3.4, "centre_eV": -1.73, "lower_mark_eV": -4.9, "upper_mark_eV": -0.3}, "Ti 3d": {"electrons_per_atom": 2.9, "centre_eV": -1.05, "lower_mark_eV": -2.4, "upper_mark_eV": -0.2}, "Zn 3d": {"electrons_per_atom": 9.9, "centre_eV": -7.3, "lower_mark_eV": -7.5, "upper_mark_eV": -7.1}}, "states_at_the_fermi_level_per_eV_per_atom": 0.66, "mean_states_per_eV_per_atom_in_ranges_from_the_fermi_level": {"−1.5 to 0 eV": 0.9, "−0.3 to 0 eV": 0.86, "0 to 0.3 eV": 0.43, "0 to 1.5 eV": 0.61}, "shares_at_the_fermi_level_percent": {"Hf 5d": 61, "Ti 3d": 20, "Zn 3d": 1, "the rest": 19}, "states_at_the_fermi_level_per_eV_per_atom_of_its_element": {"Hf 5d": 0.8, "Ti 3d": 1.03, "Zn 3d": 0.013}}, "ground_state": {"method": "r²SCAN", "program": "our DFT code", "energy_above_hull_meV_per_atom": 47, "magnetic_order": "antiferromagnetic"}, "notes_on_the_results": {"notes": ["Within 1.5 eV of the Fermi level the density of states, per eV and atom and averaged over about 0.1 eV, is highest (1.28) at −0.65 eV. It stays above half of that from −1.23 to +0.03 eV. Within 1.5 eV of the Fermi level it is lowest (0.29) at +0.30 eV."]}, "run_times": {"this_property": ["Our DFT code, r²SCAN single point with density of states (16 atoms, 8×8×8 k-mesh, 14×14×14 k-mesh for the density of states, spin-polarised): 2.0 min on 16 vCPUs (AMD EPYC)."]}}